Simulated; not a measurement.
{"material": "rock-salt MgO with 3 Be for Mg in 16 formula units, with its cations in a quasi-random order, stress-free", "wanted": "its energy against competing phases", "series": ["rock-salt MgO with n times 1 Be for Mg, with its cations in a quasi-random order, stress-free: the share changes"], "method": "Plane-wave PAW DFT in VASP 6.6.1 (a patched build, r10), at 0 K and without spin, in a neutral periodic cell, Mg₁₃Be₃O₁₆. It has a cutoff of 600 eV, mostly the GW potentials, a correction for Pulay stress, and 16 k-points, moved a quarter of a step off Γ. Its cations' order is the one in that cell whose pair correlations are nearest to a random alloy's. The learned potential PET-MAD searched for distortions from 198 shaken starts, and PBEsol relaxed its lowest 5 minima and went on from the lowest. As each Be can leave its site in many ways, the stress-free cell at first had three searches, of which a later one replaced the first only if PBEsol put it 3 meV per formula unit lower. Each functional relaxed the atoms and the lattice itself, and went on downhill wherever a vibration at Γ was unstable, alone or with a strain, whose stiffness was taken from the learned potential. So only distortions with this cell's period were tried. PBEsol then relaxed the cell again from the lowest minimum of at least eight more searches, each four times as long as the first and from another seed. None ended in another form of this phase that was clearly lower. Lower forms may remain. Each other phase has its own search and relaxations, in a cell and on a k-mesh of its own. The wurtzite cell had no test of its vibrations in DFT. The wurtzite's search gave more than one form that PBEsol put within 20 meV per formula unit of its lowest, or within 5 meV for each 1% less volume, so r²SCAN+rVV10 and the LDA relaxed each of them. HSE06's energies are for the r²SCAN+rVV10 structures, as PBEsol's on a fine k-mesh plus the hybrid's change from it on a coarse one.", "definitions": "A formula unit is that of the undoped host, MgO, with its share of any added or missing atoms. Energies have no zero-point or thermal part, and no surfaces. A cell's framework is the bonds of the cations on Mg's sites, up to 1.3 times each one's mean length. The cell counts as its phase while it keeps most of the ideal framework's bonds, gains few others, and keeps roughly its shape, so it may be tilted, distorted, or rebuilt around a dopant. Coordinations are Hoppe's effective ones. Wurtzite includes its flattened form, in which each atom has five bonds. Other compounds of these elements, which weren't tried, may lie lower.", "known_errors": ["Against measurements, where the first method is judged by marks that were set beforehand.", "Whether (Be,Mg)O films grow as rock salt or as wurtzite, in r²SCAN+rVV10, PBEsol, the LDA and HSE06: it's right in 2, 2, 2 and 2 of 2 (mark 100%). That passes.", "No energy of splitting has a check against measurements.", "In four cases, finer k-meshes moved these energies by up to 1.5 meV per formula unit (6% of that difference), and HSE06's by up to 4 meV (1% of that one).", "A doped cell is one arrangement, and not an average over them. So the arrangement, and the cell's shape, can decide the sign of a change, and of a trend with the share.", "The learned potential slightly favours polar forms. Of the first 135 cells that were searched again from another seed, two ended lower, by 1 and 4 meV per formula unit. "], "a_formula_unit_could_split_into": {"rock-salt MgO": 0.812, "wurtzite BeO": 0.188}, "the wurtzite phase's energy over the rock-salt one's, in meV per formula unit": {"r²SCAN+rVV10": 59.9, "PBEsol": 44.2, "LDA": 66.7, "HSE06": 18.7, "methods_agree_on_the_sign": "yes"}, "its energy over the compounds into which it could split, in meV per formula unit": {"r²SCAN+rVV10": 257.4, "PBEsol": 248.1, "LDA": 258.5, "HSE06": 255.0, "methods_agree_on_the_sign": "yes"}, "changes": {"from": "rock-salt MgO, stress-free", "the wurtzite phase's energy over the rock-salt one's, in meV per formula unit": {"r²SCAN+rVV10": -95.4, "PBEsol": -88.6, "LDA": -95.6, "HSE06": -84.0, "methods_agree_on_the_sign": "yes"}}, "each_phase_in_r²SCAN+rVV10": {"rock-salt": {"space_group": "P1", "a_b_c_A": [4.172, 4.147, 4.166], "volume_per_formula_unit_A3": 18.01, "mean_bond_A_and_coordination": {"Mg": [2.081, 5.8], "Be": [1.61, 2.9]}, "framework's_bonds": {"ideal": 96, "lost": 9, "new": 0}, "largest_shift_from_an_ideal_site_A": 0.76, "HSE06_gap_eV": 6.24}, "wurtzite": {"space_group": "P1", "a_b_c_A": [3.37, 3.358, 4.236], "volume_per_formula_unit_A3": 20.6, "mean_bond_A_and_coordination": {"Mg": [2.013, 4.7], "Be": [1.647, 3.3]}, "framework's_bonds": {"ideal": 64, "lost": 2, "new": 13}, "largest_shift_from_an_ideal_site_A": 0.57, "HSE06_gap_eV": 5.05}, "rock-salt MgO": {"space_group": "Fm-3m", "a_b_c_A": [4.187, 4.187, 4.187], "volume_per_formula_unit_A3": 18.35, "mean_bond_A_and_coordination": {"Mg": [2.093, 6.0]}, "framework's_bonds": {"ideal": 48, "lost": 0, "new": 0}, "largest_shift_from_an_ideal_site_A": 0.0, "HSE06_gap_eV": 6.66}, "wurtzite BeO": {"space_group": "P6_3mc", "a_b_c_A": [2.691, 2.691, 4.37], "volume_per_formula_unit_A3": 13.7, "mean_bond_A_and_coordination": {"Be": [1.645, 4.0]}, "framework's_bonds": {"ideal": 16, "lost": 0, "new": 0}, "largest_shift_from_an_ideal_site_A": 0.03, "HSE06_gap_eV": 9.6}}, "run_times": ["a search with the learned potential PET-MAD, 5 runs (8 to 32 atoms): 26 to 147 s each on 16 vCPUs (AMD EPYC, Intel Xeon).", "a search with the learned potential PET-MAD, 17 runs (32 atoms): 109 to 289 s each on 32 vCPUs (AMD EPYC, Intel Xeon).", "PBEsol relaxation in VASP, 16 runs (32 atoms): 54 to 128 s each on 32 vCPUs (AMD EPYC, Intel Xeon).", "PBEsol forces on displaced atoms in VASP, 14 runs (32 atoms): 296 to 549 s each on 32 vCPUs (AMD EPYC, Intel Xeon).", "r²SCAN+rVV10 relaxation in VASP, 3 runs (32 atoms): 329 to 838 s each on 32 vCPUs (AMD EPYC, Intel Xeon).", "PBEsol permittivity and Born charges by perturbation theory in VASP, 2 runs (32 atoms): 206 to 369 s each on 32 vCPUs (AMD EPYC).", "r²SCAN+rVV10 forces on displaced atoms in VASP, 13 runs (32 atoms): 204 to 649 s each on 32 vCPUs (AMD EPYC, Intel Xeon).", "LDA relaxation in VASP, 3 runs (32 atoms): 54 to 234 s each on 32 vCPUs (AMD EPYC, Intel Xeon).", "LDA forces on displaced atoms in VASP, 7 runs (32 atoms): 72 to 456 s each on 32 vCPUs (AMD EPYC).", "r²SCAN+rVV10 relaxation under constant forces in VASP, 2 runs (32 atoms): 429 to 521 s each on 32 vCPUs (AMD EPYC).", "PBEsol relaxation under constant forces in VASP, 2 runs (32 atoms): 79 to 151 s each on 32 vCPUs (AMD EPYC).", "LDA permittivity and Born charges by perturbation theory in VASP (32 atoms): 248 s on 32 vCPUs (AMD EPYC).", "LDA relaxation under constant forces in VASP, 2 runs (32 atoms): 111 to 147 s each on 32 vCPUs (AMD EPYC).", "r²SCAN+rVV10 levels on a fine mesh in VASP (32 atoms): 153 s on 32 vCPUs (AMD EPYC).", "PBEsol levels on a fine mesh in VASP, 3 runs (32 atoms): 93 to 266 s each on 32 vCPUs (AMD EPYC, Intel Xeon).", "LDA levels on a fine mesh in VASP (32 atoms): 60 s on 32 vCPUs (Intel Xeon).", "HSE06 single point in VASP, 4 runs (8 to 32 atoms): 30 to 565 s each on 32 vCPUs (AMD EPYC).", "dielectric-dependent hybrid single point in VASP (32 atoms): 491 s on 32 vCPUs (AMD EPYC).", "PBEsol relaxation in VASP, 4 runs (8 to 16 atoms): 9 to 29 s each on 16 vCPUs (AMD EPYC, Intel Xeon).", "PBEsol forces on displaced atoms in VASP (16 atoms): 86 s on 16 vCPUs (AMD EPYC).", "r²SCAN+rVV10 relaxation in VASP, 2 runs (8 to 16 atoms): 57 to 439 s each on 16 vCPUs (AMD EPYC, Intel Xeon).", "PBEsol permittivity and Born charges by perturbation theory in VASP (16 atoms): 111 s on 16 vCPUs (Intel Xeon).", "r²SCAN+rVV10 forces on displaced atoms in VASP (16 atoms): 383 s on 16 vCPUs (AMD EPYC).", "LDA relaxation in VASP, 2 runs (8 to 16 atoms): 5 to 36 s each on 16 vCPUs (Intel Xeon).", "LDA forces on displaced atoms in VASP (16 atoms): 42 s on 16 vCPUs (AMD EPYC).", "PBEsol levels on a fine mesh in VASP, 2 runs (8 to 16 atoms): 25 to 38 s each on 16 vCPUs (AMD EPYC, Intel Xeon)."]}